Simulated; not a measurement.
{"title": "On CoCl₂(10-14) with one added CoCl₂ unit, one Co atom takes 2 Me₂amd in exchange for the surface's halide", "sort": "ligand exchange", "process": "A model of a step in thermal atomic layer etching. Materials and reagents are varied systematically, so this pair needn't be a known or workable etch.", "surface": "CoCl₂(10-14) with one added CoCl₂ unit. The reacting atom is the added Co. As prepared it has 4 Cl as neighbours, of which 1 Cl is terminal. But the starting surface here is a rebuilt form that a search found, 0.15 eV below the prepared one in r²SCAN+rVV10, in which the Co atom has moved 2.9 Å and has 4 Cl as neighbours.", "notation": "Each energy is that of its equation's right side less the left, so it's negative where energy is released. What isn't in square brackets is a gas. Me₂amd is N,N'-dimethylacetamidinate.", "series": [{"series": "On chlorides, heavier halides and chlorinated surfaces, a metal atom takes 2 Me₂amd in exchange for the surface's halide", "what_changes": "the surface", "here": "CoCl₂(10-14) with one added CoCl₂ unit"}, {"series": "On CoCl₂(10-14) with one added CoCl₂ unit, one Co atom takes 2 of an anionic ligand in exchange for the surface's halide", "what_changes": "the ligand", "here": "Me₂amd"}, {"series": "On CoCl₂(10-14) with one added CoCl₂ unit, one Co atom takes one Me₂amd after another", "what_changes": "their number", "here": 2}, {"series": "On chlorides, heavier halides and chlorinated surfaces, a metal atom takes as many Me₂amd as its valence", "what_changes": "the surface", "here": "CoCl₂(10-14) with one added CoCl₂ unit"}], "method": {"slab": "The slab was cut from the crystal, at r²SCAN+rVV10's lattice, as a stoichiometric and nonpolar one whose ending the learned potential PET-MAD chose. Both its sides were relaxed in r²SCAN+rVV10 before its lowest atoms were held. One formula unit was then put on top, in the lowest place that the potential found, as a model of a rough surface. Its ions start in high spin, all parallel. The searches for lower electronic states keep that order, and no Hubbard U is used. For this record DFT relaxed all but the 18 held atoms of the slab's 75 (Co₂₅Cl₅₀), in a periodic cell of 12.70 by 12.70 Å at 67° (1.49 nm²) that is 30 Å high.", "dft": "Plane-wave PAW DFT in our DFT code, with a cutoff of 570 eV (around which the plane waves fade out), the Γ point alone, Gaussian smearing of 0.02 eV and a dipole correction. Each gas is one molecule in a box, at the same cutoff. Structures were converged on r²SCAN+rVV10's own forces, to 0.03 eV/Å unless a doubt says otherwise, by our optimiser, in which a learned potential only chooses the next point. Each energy is then a single point with a search for lower electronic states, magnetic ones included. The values in HSE06-D3(BJ), rev-vdW-DF2, RPBE and ωB97M-V are such single points on r²SCAN+rVV10's structures, and not those methods' own minima or saddles. RPBE has no dispersion term, so can put a state that dispersion binds, as it does a large adsorbed molecule, far too high.", "search": "Each changed surface was searched with the potential PET-MAD-S 1.6, learned from r²SCAN without spin, with D3(BJ) added, in 336 to 576 relaxations from random starts, short hot dynamics, ligands placed anew and hops of anions. That potential was shown Mg in place of Co, and Zn for the reacting atom, and in a second search Co itself there, for low spin. The lowest forms were then annealed and ranked again by a second learned potential, for further starts. Only forms in which every ligand is whole and bonded to the reacting atom, and no other metal atom has moved by over 1.6 Å, were counted. Those counts include a deeper search, from new starts and with more moves of anions, for the surface with 2 Me₂amd on its Co atom and 2 Cl fewer and the surface without its Co atom and 2 Cl. The vacancy was also searched without the limit on moves, which gained 0.1 eV at most. More starts were then made from these states' forms and their relatives' (with other ligands, or more or fewer, on this slab or a like one), and most were first relaxed and ranked with a second learned potential. Such a start led DFT to the given form of [the starting surface]. This record's counts and times leave out that ranking, and the starts that weren't kept. Molecules' shapes and spins were searched with the learned potential OrbMol-v2. DFT relaxed the lowest one or few of each, and its own lowest is given. A lower form may exist.", "crystal": "The bulk crystal is CoCl₂ in the space group R-3m, relaxed in r²SCAN+rVV10, with a 7×7×7 mesh of k-points. It starts as a ferromagnet, and its largest moment in μB ends at 2.7 in HSE06-D3(BJ), 2.5 in RPBE, 2.5 in rev-vdW-DF2, 2.6 in r²SCAN+rVV10 and 2.7 in ωB97M-V."}, "known_errors": ["This sort missed our check against the temperatures at which chlorosilanes and TiCl₄ begin to etch fluoride powders, which tests only an order. Over 17 cases, the energy of an atom's whole removal from one flat face in r²SCAN+rVV10 put 28 of 38 like pairs (74%) in the measured order, where the mark was 75% and chance gives 50%. Those cases rest on seven slabs, and no other ligand or sort of surface was tested.", "A search with twice the effort and another seed led DFT to a form of one of the changed surfaces over 0.1 eV lower in 11 of 46 repeated cases (by up to 1.33 eV). Those repeats were made without any deeper search. On halides, slabs with 1.5 to 2.1 times the atoms changed 12 cases' energies by 0.076 eV on average (2.1% of their mean size), and by at most 0.22. VASP, on the same structures and where it found the same total moments, changed 26 cases' energies by 0.035 eV on average (1.3% of their mean size), and by at most 0.18. A finer k-mesh changed 24 cases' energies by 0.007 eV on average (0.2% of their mean size), and by at most 0.08.", "With two or more ligands on the atom, one search alone can miss a far lower form. ", "Molecules and crystals passed our check of the changes between like cases, against measured or tabulated enthalpies, which include the vibrations that these energies lack. r²SCAN+rVV10's mean errors, with their shares of the enthalpies' mean size, were 0.17 eV (5%) for 19 sublimations of halides, 0.10 eV (9%) for 13 gaseous dimers and adducts, 0.31 eV (33%) for 9 gas reactions that each exchange two to four F for Cl (half of it from InF₃ alone) and 0.33 eV (35%) for 4 reactions that form gaseous acetylacetonates. In the first two groups its values mostly lie above the enthalpies. On r²SCAN+rVV10's structures the four shares were 4, 8, 50 and 52% in HSE06-D3(BJ); 11, 10, 39 and 46% in rev-vdW-DF2; 43, 42, 41 and 53% in RPBE; 4, 5, 35 and 24% in ωB97M-V.", "Energies are electronic ones, extrapolated to no smearing, with no zero-point, thermal or entropy terms and no spin–orbit coupling. They hold for this slab and coverage, and the slab's size wasn't varied for this case.", "These are differences between minima. No barrier was calculated, nor any decomposition of the ligands, and each gas is the one written molecule, though some would condense or form larger ones."], "values": [{"quantity": "energy to take up the last ligand from its acid", "definition": "[the surface with 1 Me₂amd on its Co atom and 1 Cl fewer] + H(Me₂amd) → [the surface with 2 Me₂amd on its Co atom and 2 Cl fewer] + HCl", "eV": {"r²SCAN+rVV10": -0.13, "HSE06-D3(BJ)": 0.33, "rev-vdW-DF2": -0.63, "RPBE": 0.53}, "agreement": "The 3 methods with dispersion disagree on the sign, and span 0.96 eV, at least twice the size of r²SCAN+rVV10's value. RPBE, without dispersion, has the opposite sign to r²SCAN+rVV10."}, {"quantity": "energy for the atom to leave with its ligands", "definition": "[the surface with 2 Me₂amd on its Co atom and 2 Cl fewer] → [the surface without its Co atom and 2 Cl] + Co(Me₂amd)₂", "eV": {"r²SCAN+rVV10": 2.66, "HSE06-D3(BJ)": 2.35, "rev-vdW-DF2": 2.55, "RPBE": 0.23}, "agreement": "The 3 methods with dispersion agree on the sign, and span 0.31 eV, or 12% of r²SCAN+rVV10's value. RPBE, without dispersion, has the same sign as r²SCAN+rVV10."}, {"quantity": "energy for the atom to leave as its plain halide", "definition": "[the starting surface] → [the surface without its Co atom and 2 Cl] + CoCl₂", "eV": {"r²SCAN+rVV10": 1.56, "HSE06-D3(BJ)": 1.38, "rev-vdW-DF2": 1.44, "RPBE": 0.37, "ωB97M-V": 1.33}, "agreement": "The 4 methods with dispersion agree on the sign, and span 0.23 eV, or 15% of r²SCAN+rVV10's value. RPBE, without dispersion, has the same sign as r²SCAN+rVV10."}, {"quantity": "energy of the whole removal from this site", "definition": "[the starting surface] + 2 H(Me₂amd) → [the surface without its Co atom and 2 Cl] + Co(Me₂amd)₂ + 2 HCl", "eV": {"r²SCAN+rVV10": 2.18, "HSE06-D3(BJ)": 2.33, "rev-vdW-DF2": 1.52, "RPBE": 1.05, "ωB97M-V": 2.3}, "agreement": "The 4 methods with dispersion agree on the sign, and span 0.81 eV, or 37% of r²SCAN+rVV10's value. RPBE, without dispersion, has the same sign as r²SCAN+rVV10."}, {"quantity": "energy of the whole removal from the bulk crystal", "definition": "[one Co atom's share of the bulk crystal] + 2 H(Me₂amd) → Co(Me₂amd)₂ + 2 HCl", "eV": {"r²SCAN+rVV10": 2.92, "HSE06-D3(BJ)": 3.3, "rev-vdW-DF2": 1.96, "RPBE": 1.45, "ωB97M-V": 3.34}, "agreement": "The 4 methods with dispersion agree on the sign, and span 1.38 eV, or 47% of r²SCAN+rVV10's value. RPBE, without dispersion, has the same sign as r²SCAN+rVV10."}], "notes": ["For the surface with 1 Me₂amd on its Co atom and 1 Cl fewer, a form whose total moment is 2 μB smaller lies only 0.29 eV higher in r²SCAN+rVV10. The other methods didn't calculate it.", "With 1 Me₂amd, the Co atom has moved 3.9 Å from its place in the rebuilt surface.", "For the surface with 2 Me₂amd on its Co atom and 2 Cl fewer, a form whose total moment is 2 μB larger lies only 0.18 eV higher in r²SCAN+rVV10. The other methods didn't calculate it.", "For Co(Me₂amd)₂, a form whose total moment is 2 μB larger lies only 0.02 eV higher in r²SCAN+rVV10. The other methods didn't calculate it.", "In rev-vdW-DF2 a slab has next to no gap where r²SCAN+rVV10 gives it one, so those values are less sure.", "HSE06-D3(BJ)'s values are less sure, since the program warned of the starting surface, the surface with 1 Me₂amd on its Co atom and 1 Cl fewer, the surface with 2 Me₂amd on its Co atom and 2 Cl fewer and the surface without its Co atom and 2 Cl (dispersion reference change)."], "states": {"about": "All of these are r²SCAN+rVV10's, unless a key names another method. An atom's number is its place in the cell, and a bonded neighbour is any atom within about 1.3 times the sum of the covalent radii. Atoms' moments are Hirshfeld's. A slab's gap and edges are those of the whole thin slab at its k-points, surface states and underside included, so they aren't the material's own. Where a molecule has no bound empty level, its LUMO is a state of its box. The dipole is the whole cell's, and is positive where its positive end is on top. Numbers differ from state to state. Positions are those of the reacting atom, its ligands and their bonded neighbours, or of the atoms around a vacancy, with the vacuum along +z.", "each": [{"state": "the starting surface", "formula": "Co₂₅Cl₅₀", "other_starts_relaxed_by_dft_lie_higher_by_eV": [0.15], "bonded_neighbours_Å": {"Co73": "Cl74 2.19, Cl75 2.19, Cl63 2.30, Cl45 2.39"}, "bonds_that_tie_it_to_the_surface_Å": {"Co73": [2.19, 2.19, 2.3, 2.39]}, "bader_charges_e": {"Co73": 1.1}, "moments_muB": {"cell": 75.0, "Co73": 2.51, "sizes on the other Co": "2.62 to 2.64"}, "gap_eV": {"r²SCAN+rVV10": 1.24, "HSE06-D3(BJ)": 3.71}, "band_edges_from_the_vacuum_eV": {"r²SCAN+rVV10": {"highest_filled": -6.59, "lowest_empty": -5.35}, "HSE06-D3(BJ)": {"highest_filled": -7.79, "lowest_empty": -4.08}}, "dipole_e_Å": -0.15, "positions_Å": "Cl45 9.24 -4.32 13.93; Cl63 7.39 -1.58 14.16; Co73 8.33 -3.00 15.70; Cl74 10.11 -1.91 16.36; Cl75 6.64 -4.23 16.36"}, {"state": "the surface with 1 Me₂amd on its Co atom and 1 Cl fewer", "formula": "Co₂₅C₄H₉N₂Cl₄₉", "other_starts_relaxed_by_dft_lie_higher_by_eV": [0.0, 0.26, 0.29, 0.41, 0.78, 0.83], "bonded_neighbours_Å": {"Co73": "N79 1.96, N75 2.08, Cl74 2.21, Cl62 2.26"}, "bonds_that_tie_it_to_the_surface_Å": {"Co73": [2.21, 2.26]}, "ligands'_bonds_to_metal_atoms_Å": ["Me₂amd: N75–Co10 2.06, N75–Co73 2.08, N79–Co73 1.96"], "rise_from_its_starting_place_Å": 0.24, "bader_charges_e": {"Co73": 1.16, "N75": -1.23, "N79": -1.3, "sum over the ligands": -0.4}, "moments_muB": {"cell": 75.0, "Co73": 2.59, "sizes on the other Co": "2.56 to 2.64"}, "gap_eV": {"r²SCAN+rVV10": 1.31, "HSE06-D3(BJ)": 3.6}, "dipole_e_Å": 0.85}, {"state": "the surface with 2 Me₂amd on its Co atom and 2 Cl fewer", "formula": "Co₂₅C₈H₁₈N₄Cl₄₈", "other_starts_relaxed_by_dft_lie_higher_by_eV": [0.0, 0.18, 0.18, 0.19, 0.49, 0.63], "bonded_neighbours_Å": {"Co72": "N78 1.90, N93 1.90, N74 1.99, N89 1.99, Cl62 2.41"}, "bonds_that_tie_it_to_the_surface_Å": {"Co72": [2.41]}, "ligands'_bonds_to_metal_atoms_Å": ["Me₂amd: N74–Co17 2.06, N74–Co72 1.99, N78–Co72 1.90", "Me₂amd: N89–Co15 2.06, N89–Co72 1.99, N93–Co72 1.90"], "rise_from_its_starting_place_Å": 0.35, "bader_charges_e": {"Co72": 1.09, "N74": -1.2, "N78": -1.3, "N89": -1.2, "N93": -1.3, "sum over the ligands": -0.76}, "moments_muB": {"cell": 73.0, "Co72": 1.13, "sizes on the other Co": "2.55 to 2.64"}, "gap_eV": {"r²SCAN+rVV10": 0.81, "HSE06-D3(BJ)": 3.04}, "band_edges_from_the_vacuum_eV": {"r²SCAN+rVV10": {"highest_filled": -4.15, "lowest_empty": -3.34}, "HSE06-D3(BJ)": {"highest_filled": -5.13, "lowest_empty": -2.1}}, "dipole_e_Å": 1.5, "positions_Å": "Co15 9.68 -1.88 13.96; Co17 6.78 -3.81 13.96; Cl62 7.31 -1.46 13.74; Co72 7.68 -2.01 16.05; N74 6.92 -3.85 16.01; C75 7.49 -5.04 16.63; C76 5.76 -3.33 16.59; C77 4.67 -4.18 17.13; N78 5.85 -2.04 16.57; C79 4.81 -1.08 16.81; H80 8.35 -5.37 16.04; H81 6.78 -5.87 16.65; H82 7.83 -4.84 17.65; H83 4.88 -4.45 18.17; H84 3.71 -3.67 17.09; H85 4.59 -5.10 16.55; H86 5.08 -0.44 17.65; H87 3.85 -1.56 17.02; H88 4.69 -0.46 15.92; N89 9.68 -2.02 16.01; C90 10.56 -3.01 16.63; C91 9.64 -0.75 16.58; C92 10.84 -0.07 17.13; N93 8.42 -0.33 16.56; C94 7.95 1.01 16.79; H95 10.53 -3.92 16.04; H96 10.24 -3.24 17.65; H97 11.59 -2.66 16.65; H98 10.72 1.01 17.11; H99 11.72 -0.34 16.55; H100 11.02 -0.38 18.17; H101 7.45 1.09 17.75; H102 8.77 1.74 16.75; H103 7.23 1.27 16.00"}, {"state": "H(Me₂amd)", "formula": "C₄H₁₀N₂", "other_starts_relaxed_by_dft_lie_higher_by_eV": [0.05], "bonded_neighbours_Å": {"H1": "N2 1.00"}, "bader_charges_e": {"H1": 0.39, "N6": -1.24}}, {"state": "HCl", "formula": "HCl", "bonded_neighbours_Å": {"H1": "Cl2 1.28"}, "bader_charges_e": {"H1": 0.29, "Cl2": -0.29}}, {"state": "the surface without its Co atom and 2 Cl", "formula": "Co₂₄Cl₄₈", "other_starts_relaxed_by_dft_lie_higher_by_eV": [1.27], "bonded_neighbours_Å": {"Cl62": "Co15 2.32, Co17 2.32", "Cl45": "Co7 2.42, Co17 2.49, Co15 2.49", "Co17": "Cl62 2.32, Cl63 2.32, Cl47 2.35, Cl49 2.49, Cl45 2.49", "Co15": "Cl62 2.32, Cl72 2.32, Cl44 2.35, Cl60 2.49, Cl45 2.49", "Cl72": "Co10 2.32, Co15 2.32", "Co10": "Cl61 2.32, Cl72 2.32, Cl58 2.35, Cl60 2.49, Cl59 2.49"}, "moments_muB": {"cell": 72.0, "sizes on the other Co": "2.62 to 2.64"}, "gap_eV": {"r²SCAN+rVV10": 1.56, "HSE06-D3(BJ)": 3.9}, "dipole_e_Å": 0.01, "positions_Å": "Co10 17.50 11.90 13.64; Co15 14.56 9.95 13.64; Co17 11.62 8.00 13.64; Cl45 14.06 7.51 13.74; Cl62 12.31 10.15 14.15; Cl72 15.25 12.10 14.15"}, {"state": "Co(Me₂amd)₂", "formula": "CoC₈H₁₈N₄", "other_starts_relaxed_by_dft_lie_higher_by_eV": [0.0, 0.02], "bonded_neighbours_Å": {"Co1": "N2 1.89, N21 1.89, N17 1.92, N6 1.92, C19 2.34, C4 2.34"}, "bader_charges_e": {"Co1": 1.03, "N2": -1.27, "N6": -1.28, "N17": -1.28, "N21": -1.27}, "moments_muB": {"molecule": 1.0, "Co1": 0.96}, "homo_lumo_gap_eV": {"r²SCAN+rVV10": 1.96, "HSE06-D3(BJ)": 4.17}, "positions_Å": "Co1 9.55 10.05 9.95; N2 8.54 11.61 10.31; C3 7.75 12.25 11.32; C4 8.41 11.86 9.01; C5 7.48 12.88 8.44; N6 9.20 11.03 8.35; C7 9.21 10.84 6.92; H8 8.05 11.88 12.30; H9 6.67 12.06 11.21; H10 7.90 13.34 11.33; H11 7.57 13.82 8.99; H12 7.67 13.07 7.39; H13 6.44 12.54 8.54; H14 8.97 11.76 6.38; H15 8.50 10.07 6.61; H16 10.20 10.53 6.60; N17 9.89 9.06 11.56; C18 9.88 9.25 12.98; C19 10.69 8.24 10.90; C20 11.62 7.22 11.47; N21 10.56 8.49 9.60; C22 11.36 7.85 8.59; H23 10.12 8.33 13.53; H24 10.59 10.02 13.30; H25 8.88 9.57 13.30; H26 12.65 7.56 11.37; H27 11.54 6.28 10.92; H28 11.42 7.03 12.53; H29 11.07 8.23 7.61; H30 12.43 8.03 8.71; H31 11.21 6.76 8.58"}, {"state": "CoCl₂", "formula": "CoCl₂", "bonded_neighbours_Å": {"Co1": "Cl2 2.06, Cl3 2.06"}, "bader_charges_e": {"Co1": 1.06, "Cl3": -0.53}, "moments_muB": {"molecule": 3.0, "Co1": 2.58, "Cl2": 0.21, "Cl3": 0.21}}]}, "run_times": ["r²SCAN+rVV10 relaxation in our DFT code, with the learned potential PET-MAD choosing the steps, 21 runs (72 to 103 atoms): 349 to 1,624 s each on 16 vCPUs (AMD EPYC, AMD EPYC 9755).", "r²SCAN+rVV10 single point in our DFT code, with a search for lower electronic states, 21 runs (72 to 103 atoms): 265 to 727 s each on 16 vCPUs (AMD EPYC, AMD EPYC 9755).", "search for low forms with the learned potential PET-MAD and D3(BJ), 9 runs (72 to 103 atoms): 703 to 2,911 s each on 16 vCPUs (AMD EPYC, Intel Xeon).", "search for low forms with the learned potential PET-MAD and D3(BJ) (75 atoms): 936 s on 32 vCPUs (AMD EPYC).", "rev-vdW-DF2 single point in our DFT code, with a search for lower electronic states, 5 runs (72 to 103 atoms): 110 to 640 s each on 16 vCPUs (AMD EPYC, AMD EPYC 9755).", "RPBE single point in our DFT code, with a search for lower electronic states, 5 runs (72 to 103 atoms): 76 to 450 s each on 16 vCPUs (AMD EPYC, AMD EPYC 9755).", "HSE06-D3(BJ) single point in our DFT code, with a search for lower electronic states, 3 runs (72 to 75 atoms): 45 to 46 s each on one H100.", "ωB97M-V single point in our DFT code, with a search for lower electronic states, 2 runs (72 to 75 atoms): 138 to 149 s each on one H100.", "anneals by molecular dynamics, and relaxations with a learned potential, and not DFT, 4 runs (72 to 103 atoms): 67 to 110 s each on one shared H100.", "HSE06-D3(BJ) single point in our DFT code, with a search for lower electronic states, 2 runs (89 to 103 atoms): 43 to 66 s each on one H200.", "ωB97M-V single point in our DFT code, with a search for lower electronic states, 2 runs (72 to 89 atoms): 109 to 126 s each on one H200.", "search for a molecule's low forms with the learned potential OrbMol-v2, 4 runs (2 to 31 atoms): 9 to 367 s each on 8 vCPUs (AMD EPYC).", "r²SCAN+rVV10 relaxation of a molecule in our DFT code, with the learned potential OrbMol-v2 choosing the steps, 7 runs (2 to 31 atoms): 13 to 902 s each on 16 vCPUs (AMD EPYC).", "r²SCAN+rVV10 single point of a molecule in our DFT code, with a search for lower electronic states, 4 runs (2 to 16 atoms): 37 to 79 s each on 8 vCPUs (AMD EPYC).", "rev-vdW-DF2 single point of a molecule in our DFT code, with a search for lower electronic states, 3 runs (2 to 16 atoms): 21 to 47 s each on 8 vCPUs (AMD EPYC).", "RPBE single point of a molecule in our DFT code, with a search for lower electronic states, 3 runs (2 to 16 atoms): 9 to 29 s each on 8 vCPUs (AMD EPYC).", "HSE06-D3(BJ) single point of a molecule in our DFT code, with a search for lower electronic states (16 atoms): 27 s on 16 vCPUs (AMD EPYC).", "ωB97M-V single point of a molecule in our DFT code, with a search for lower electronic states (16 atoms): 129 s on 16 vCPUs (AMD EPYC).", "HSE06-D3(BJ) single point of a molecule in our DFT code, with a search for lower electronic states (2 atoms): 17 s on 8 vCPUs (AMD EPYC).", "ωB97M-V single point of a molecule in our DFT code, with a search for lower electronic states (2 atoms): 60 s on 8 vCPUs (AMD EPYC).", "r²SCAN+rVV10 single point of a molecule in our DFT code, with a search for lower electronic states, 3 runs (31 atoms): 151 to 197 s each on 16 vCPUs (AMD EPYC).", "rev-vdW-DF2 single point of a molecule in our DFT code, with a search for lower electronic states (31 atoms): 47 s on 16 vCPUs (AMD EPYC).", "RPBE single point of a molecule in our DFT code, with a search for lower electronic states (31 atoms): 33 s on 16 vCPUs (AMD EPYC).", "HSE06-D3(BJ) single point of a molecule in our DFT code, with a search for lower electronic states, 2 runs (3 to 31 atoms): 17 to 26 s each on one H200.", "ωB97M-V single point of a molecule in our DFT code, with a search for lower electronic states (31 atoms): 57 s on one H100.", "ωB97M-V single point of a molecule in our DFT code, with a search for lower electronic states (3 atoms): 27 s on one H200.", "r²SCAN+rVV10 single point of the bulk crystal in our DFT code, with a search for lower electronic states (3 atoms): 8 s on 16 vCPUs (AMD EPYC).", "rev-vdW-DF2 single point of the bulk crystal in our DFT code, with a search for lower electronic states (3 atoms): 6 s on 16 vCPUs (AMD EPYC).", "RPBE single point of the bulk crystal in our DFT code, with a search for lower electronic states (3 atoms): 6 s on 16 vCPUs (AMD EPYC).", "HSE06-D3(BJ) single point of the bulk crystal in our DFT code, with a search for lower electronic states (3 atoms): 100 s on 16 vCPUs (AMD EPYC).", "ωB97M-V single point of the bulk crystal in our DFT code, with a search for lower electronic states (3 atoms): 30 s on one H200."]}